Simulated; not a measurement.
{"material": "amorphous Mg₀.₇Sc₀.₃O₁.₁₅ on monolayer WSe₂", "family": "amorphous insulators on monolayer channels", "design": {"channel": "WSe2", "host": "Mg", "guest": "Sc", "share": 0.3, "nitrogen": 0}, "what": "one cell of amorphous Mg₀.₇Sc₀.₃O₁.₁₅", "formula": "Mg42Sc18O69", "method": "Quenched from the melt with the learned potential PET-MAD, which also gave the vibrations, and relaxed with its cell in r²SCAN (our DFT code). The gap with vibrations is from one snapshot, so its difference from the gap at rest is noisy. A gap is at Γ. It passes over one filled level for every 20 anions, and up to as many empty ones that are spread over fewer than ten atoms. The optical permittivity is from r²SCAN in VASP.", "check_against_measurements": {"summary": "This method failed its check, against 20 barriers for holes by photoemission on MoS₂ and WS₂ of one or more layers. A change of insulator was 1.31 eV off (root mean square), where 0.5 was allowed and predicting no change gives 1.28. The values were 1.0 eV off, and the worst, one each of TiO₂ and ZnO, 2.5 eV. Three changes of channel on silica were 0.95 eV off, against 0.57. Six conduction edges by internal photoemission were from 0.4 eV too low to 1.4 eV too high. These figures are from before hydrogen was tethered to the anions in the melt. The channel's gap, which the barrier for electrons subtracts, is unchecked, as are the density, the permittivity and the bonds.", "properties": {}}, "caveats": ["By our own rule, a cell is partly crystallised if its cations' strongest Bragg peak is over half a perfect crystal's. Glassy ones have 0.15 to 0.4 of it, and some lie between.", "The hybrid's gaps of these glasses can miss those of real films by about 2 eV either way. Silica's is 9.9 eV against a measured 8.9 (Afanas'ev and Stesmans, 2000)."], "quench_ps": 14.7, "partly_crystallised": false, "density_g_cm3": 3.167, "optical_permittivity_zz": 3.298, "gap_ev": {"r2scan": 3.854, "hse06": 4.84, "dielectric_dependent_pbe0": 6.067, "dielectric_dependent_pbe0_with_vibrations": 5.773}, "cations": {"Mg": {"anions_around": 4.595, "median_bond_angstrom": 2.017}, "Sc": {"anions_around": 5.611, "median_bond_angstrom": 2.086}}, "largest_force_left_ev_angstrom": 0.025, "structure_from_learned_potential": {"lattice_angstrom": [[11.55, 0.0, 0.0], [0.0, 11.55, 0.0], [0.0, 0.0, 11.55]], "sites_fractional": [["O", 0.2879, 0.0917, 0.3344], ["Mg", 0.4729, 0.3502, 0.0933], ["Mg", 0.6534, 0.1527, 0.4478], ["O", 0.9311, 0.2732, 0.9876], ["O", 0.8994, 0.1105, 0.6077], ["Mg", 0.2013, 0.9011, 0.7178], ["Mg", 0.8143, 0.9966, 0.1823], ["Mg", 0.0172, 0.7778, 0.8766], ["O", 0.3392, 0.3136, 0.1936], ["O", 0.3276, 0.4339, 0.669], ["Sc", 0.0616, 0.3013, 0.4031], ["Mg", 0.8643, 0.8156, 0.6305], ["Sc", 0.3986, 0.2309, 0.351], ["O", 0.6456, 0.7232, 0.7776], ["O", 0.3133, 0.8578, 0.8517], ["O", 0.6601, 0.1251, 0.865], ["O", 0.7623, 0.4902, 0.9179], ["Mg", 0.4285, 0.6155, 0.1159], ["Mg", 0.086, 0.3177, 0.939], ["O", 0.0272, 0.4691, 0.3096], ["Mg", 0.7618, 0.3443, 0.5594], ["O", 0.5385, 0.3664, 0.7773], ["O", 0.8543, 0.7626, 0.9258], ["O", 0.3698, 0.7837, 0.1264], ["O", 0.1363, 0.5434, 0.5987], ["Mg", 0.0345, 0.8563, 0.1344], ["Sc", 0.1584, 0.5757, 0.0101], ["O", 0.0644, 0.6958, 0.3705], ["Sc", 0.883, 0.431, 0.0518], ["Sc", 0.7788, 0.7713, 0.3794], ["O", 0.4169, 0.8691, 0.3813], ["O", 0.6208, 0.3887, 0.1649], ["O", 0.9824, 0.0345, 0.1443], ["Mg", 0.0683, 0.0456, 0.945], ["Sc", 0.3519, 0.49, 0.3226], ["O", 0.2677, 0.5508, 0.1671], ["Mg", 0.8141, 0.1724, 0.9321], ["O", 0.7446, 0.1424, 0.0965], ["O", 0.0961, 0.6237, 0.8456], ["Mg", 0.7918, 0.6422, 0.8199], ["Mg", 0.972, 0.0083, 0.7278], ["O", 0.8257, 0.5982, 0.3812], ["Sc", 0.547, 0.8392, 0.1072], ["Mg", 0.4993, 0.3351, 0.5973], ["O", 0.588, 0.0083, 0.5103], ["O", 0.0626, 0.4431, 0.0568], ["O", 0.4323, 0.6241, 0.7534], ["Mg", 0.2211, 0.1797, 0.7914], ["Mg", 0.9468, 0.2049, 0.1431], ["Mg", 0.6458, 0.5196, 0.0463], ["O", 0.9241, 0.3558, 0.5009], ["Mg", 0.5956, 0.4526, 0.3279], ["Sc", 0.7051, 0.2484, 0.2348], ["Mg", 0.3732, 0.844, 0.549], ["O", 0.2544, 0.4603, 0.9058], ["Mg", 0.7771, 0.9165, 0.8831], ["O", 0.217, 0.3879, 0.3934], ["O", 0.1264, 0.0466, 0.7768], ["Mg", 0.0724, 0.6863, 0.6687], ["O", 0.5056, 0.9915, 0.1804], ["O", 0.6336, 0.8133, 0.2921], ["O", 0.4727, 0.1992, 0.0104], ["O", 0.6104, 0.6857, 0.0613], ["Sc", 0.1635, 0.4743, 0.7555], ["O", 0.7119, 0.7416, 0.5418], ["Mg", 0.2628, 0.8782, 0.0092], ["O", 0.485, 0.8995, 0.6954], ["Mg", 0.124, 0.5507, 0.4324], ["Mg", 0.2068, 0.7042, 0.2557], ["O", 0.2382, 0.7534, 0.6245], ["Mg", 0.1626, 0.3925, 0.1992], ["Mg", 0.5922, 0.6344, 0.6395], ["O", 0.0969, 0.3193, 0.7683], ["O", 0.554, 0.1756, 0.314], ["Sc", 0.3403, 0.9398, 0.2441], ["O", 0.8288, 0.579, 0.1309], ["O", 0.3914, 0.1398, 0.7665], ["O", 0.4788, 0.4948, 0.0015], ["O", 0.0963, 0.8799, 0.9813], ["O", 0.1827, 0.1881, 0.9619], ["O", 0.0793, 0.6855, 0.1262], ["O", 0.7801, 0.0895, 0.3357], ["O", 0.3843, 0.2149, 0.5286], ["O", 0.4963, 0.5813, 0.2712], ["O", 0.0225, 0.845, 0.713], ["Sc", 0.3238, 0.612, 0.591], ["Mg", 0.0549, 0.8601, 0.3986], ["O", 0.8192, 0.2831, 0.7371], ["Sc", 0.9624, 0.6269, 0.2483], ["Mg", 0.9814, 0.2629, 0.6481], ["Mg", 0.5158, 0.2173, 0.8453], ["O", 0.713, 0.3468, 0.3917], ["O", 0.8566, 0.3362, 0.201], ["O", 0.1642, 0.877, 0.2595], ["Sc", 0.746, 0.1252, 0.6987], ["Mg", 0.5621, 0.9664, 0.3459], ["O", 0.0874, 0.2368, 0.2376], ["O", 0.0618, 0.036, 0.4049], ["O", 0.9008, 0.0387, 0.8807], ["O", 0.8961, 0.8703, 0.4675], ["O", 0.5178, 0.9222, 0.9481], ["Sc", 0.7808, 0.7418, 0.0812], ["O", 0.716, 0.9129, 0.0606], ["Sc", 0.4162, 0.477, 0.8366], ["Sc", 0.13, 0.0645, 0.244], ["Mg", 0.7064, 0.4038, 0.7805], ["Mg", 0.811, 0.5918, 0.5533], ["O", 0.6401, 0.2264, 0.5978], ["O", 0.1289, 0.2305, 0.5459], ["Mg", 0.4994, 0.7204, 0.3707], ["O", 0.2837, 0.6201, 0.4052], ["Mg", 0.4132, 0.9888, 0.8281], ["O", 0.8819, 0.8073, 0.2177], ["Mg", 0.2627, 0.3326, 0.5505], ["Mg", 0.8984, 0.0411, 0.4528], ["Mg", 0.8591, 0.4273, 0.3491], ["Mg", 0.6347, 0.8814, 0.6187], ["O", 0.289, 0.9836, 0.5887], ["O", 0.6948, 0.4911, 0.6271], ["O", 0.4629, 0.3991, 0.4249], ["O", 0.4707, 0.6903, 0.535], ["O", 0.7684, 0.9393, 0.7087], ["Mg", 0.3097, 0.1761, 0.07], ["O", 0.8974, 0.6528, 0.6803], ["Sc", 0.5937, 0.068, 0.0338], ["O", 0.2588, 0.0216, 0.1092], ["Mg", 0.4371, 0.0706, 0.6049], ["Mg", 0.2046, 0.0859, 0.4928], ["Sc", 0.4865, 0.7771, 0.8214]]}, "structure_after_r2scan": {"lattice_angstrom": [[11.588, 0.208, 0.079], [0.208, 11.727, 0.115], [0.079, 0.115, 11.326]], "sites_fractional": [["O", 0.2882, 0.0916, 0.3345], ["Mg", 0.4706, 0.3528, 0.0876], ["Mg", 0.6515, 0.1439, 0.4452], ["O", 0.9329, 0.2756, 0.9871], ["O", 0.9006, 0.1125, 0.6073], ["Mg", 0.2007, 0.8982, 0.7211], ["Mg", 0.8152, 0.0026, 0.18], ["Mg", 0.0165, 0.7776, 0.8833], ["O", 0.3356, 0.3141, 0.1897], ["O", 0.328, 0.4331, 0.666], ["Sc", 0.0585, 0.307, 0.4048], ["Mg", 0.8656, 0.8156, 0.6339], ["Sc", 0.3966, 0.2297, 0.3473], ["O", 0.6432, 0.7157, 0.7787], ["O", 0.3151, 0.854, 0.8559], ["O", 0.6597, 0.1182, 0.8655], ["O", 0.7634, 0.4912, 0.9183], ["Mg", 0.4298, 0.6215, 0.1122], ["Mg", 0.0879, 0.3172, 0.9406], ["O", 0.0258, 0.4704, 0.3084], ["Mg", 0.7566, 0.3442, 0.5558], ["O", 0.5397, 0.3617, 0.7745], ["O", 0.8512, 0.7664, 0.9273], ["O", 0.371, 0.7868, 0.1294], ["O", 0.1369, 0.5464, 0.5993], ["Mg", 0.0335, 0.8578, 0.1376], ["Sc", 0.1622, 0.5722, 0.0103], ["O", 0.0645, 0.6961, 0.3688], ["Sc", 0.8847, 0.4331, 0.0515], ["Sc", 0.7839, 0.7735, 0.3816], ["O", 0.4189, 0.8642, 0.3843], ["O", 0.6172, 0.3905, 0.1597], ["O", 0.9833, 0.0371, 0.1448], ["Mg", 0.0648, 0.0482, 0.9462], ["Sc", 0.3505, 0.49, 0.3183], ["O", 0.2713, 0.554, 0.1621], ["Mg", 0.815, 0.1838, 0.9244], ["O", 0.744, 0.1479, 0.0944], ["O", 0.1002, 0.6255, 0.8466], ["Mg", 0.7929, 0.6443, 0.8238], ["Mg", 0.9737, 0.0073, 0.7276], ["O", 0.8318, 0.6038, 0.3829], ["Sc", 0.5442, 0.8434, 0.1054], ["Mg", 0.4949, 0.3293, 0.5932], ["O", 0.5846, 0.0055, 0.5093], ["O", 0.0641, 0.4436, 0.0564], ["O", 0.428, 0.6235, 0.7551], ["Mg", 0.2197, 0.175, 0.7886], ["Mg", 0.945, 0.2059, 0.1451], ["Mg", 0.6428, 0.524, 0.044], ["O", 0.9204, 0.3605, 0.5047], ["Mg", 0.59, 0.4511, 0.3252], ["Sc", 0.7053, 0.2542, 0.2339], ["Mg", 0.3761, 0.84, 0.5544], ["O", 0.2559, 0.4532, 0.9059], ["Mg", 0.7763, 0.9264, 0.8879], ["O", 0.2151, 0.3892, 0.3909], ["O", 0.1253, 0.0471, 0.7747], ["Mg", 0.0751, 0.6884, 0.671], ["O", 0.5023, 0.992, 0.185], ["O", 0.6368, 0.8081, 0.2894], ["O", 0.4727, 0.2026, 0.0097], ["O", 0.6076, 0.6902, 0.0558], ["Sc", 0.1633, 0.4729, 0.7559], ["O", 0.7149, 0.7436, 0.5452], ["Mg", 0.2585, 0.878, 0.0136], ["O", 0.4837, 0.8896, 0.6955], ["Mg", 0.1235, 0.5501, 0.4311], ["Mg", 0.2085, 0.7049, 0.2531], ["O", 0.237, 0.7537, 0.6222], ["Mg", 0.1628, 0.3879, 0.2002], ["Mg", 0.5965, 0.6344, 0.6367], ["O", 0.0971, 0.3217, 0.7661], ["O", 0.5559, 0.1831, 0.3094], ["Sc", 0.3391, 0.9393, 0.2482], ["O", 0.8324, 0.5823, 0.1314], ["O", 0.3918, 0.1343, 0.7664], ["O", 0.4785, 0.5007, 0.9973], ["O", 0.0938, 0.8834, 0.9807], ["O", 0.1828, 0.1856, 0.9608], ["O", 0.0825, 0.6884, 0.1215], ["O", 0.7845, 0.093, 0.3357], ["O", 0.3832, 0.2133, 0.5285], ["O", 0.4947, 0.5815, 0.2687], ["O", 0.0226, 0.8454, 0.7154], ["Sc", 0.3236, 0.6108, 0.5884], ["Mg", 0.0607, 0.8571, 0.4055], ["O", 0.8143, 0.2758, 0.7497], ["Sc", 0.9657, 0.6292, 0.2455], ["Mg", 0.9785, 0.2615, 0.653], ["Mg", 0.5147, 0.212, 0.8406], ["O", 0.7125, 0.3552, 0.3888], ["O", 0.8564, 0.339, 0.2013], ["O", 0.1654, 0.8762, 0.2598], ["Sc", 0.7471, 0.1229, 0.7], ["Mg", 0.5593, 0.9549, 0.3484], ["O", 0.0845, 0.2359, 0.241], ["O", 0.0656, 0.0301, 0.4089], ["O", 0.8981, 0.0434, 0.8796], ["O", 0.8984, 0.8714, 0.4687], ["O", 0.5194, 0.9254, 0.9486], ["Sc", 0.7771, 0.7448, 0.0859], ["O", 0.7147, 0.9188, 0.0647], ["Sc", 0.4159, 0.4743, 0.8332], ["Sc", 0.1296, 0.0644, 0.244], ["Mg", 0.7053, 0.4055, 0.7833], ["Mg", 0.82, 0.589, 0.5577], ["O", 0.6423, 0.2235, 0.5935], ["O", 0.1286, 0.2308, 0.5462], ["Mg", 0.5032, 0.7166, 0.3668], ["O", 0.2814, 0.6167, 0.4038], ["Mg", 0.412, 0.9825, 0.8278], ["O", 0.8823, 0.8073, 0.2159], ["Mg", 0.2601, 0.3314, 0.5505], ["Mg", 0.9018, 0.04, 0.453], ["Mg", 0.8555, 0.4351, 0.3455], ["Mg", 0.6361, 0.8802, 0.6238], ["O", 0.2903, 0.9813, 0.5912], ["O", 0.7013, 0.4922, 0.6286], ["O", 0.4594, 0.3943, 0.4211], ["O", 0.4718, 0.6809, 0.5316], ["O", 0.7672, 0.9397, 0.7097], ["Mg", 0.3113, 0.1747, 0.0678], ["O", 0.9016, 0.6546, 0.6837], ["Sc", 0.5952, 0.0709, 0.0369], ["O", 0.2589, 0.0219, 0.1088], ["Mg", 0.4338, 0.066, 0.6016], ["Mg", 0.2022, 0.0843, 0.495], ["Sc", 0.4858, 0.7686, 0.8269]]}, "run_times": ["r²SCAN and HSE06 on the channel in our DFT code, 2 runs (3 to 12 atoms): 24 to 45 s each on 16 vCPUs (AMD EPYC, Intel Xeon).", "melt, quench and vibrations of the glass with PET-MAD, 6 runs (129 atoms): 1,053 to 1,224 s each on 4 vCPUs (Intel Xeon).", "r²SCAN relaxation of the glass in our DFT code, 6 runs (129 atoms): 95 to 346 s each on 16 vCPUs (AMD EPYC, Intel Xeon).", "levels of the glass in our DFT code, once with HSE06 and twice with dielectric-dependent PBE0, 6 runs (129 atoms): 349 to 527 s each on 16 vCPUs (AMD EPYC).", "melt and quench of the film with PET-MAD, 16 runs (156 atoms): 1,357 to 3,594 s each on 4 vCPUs (AMD EPYC, Intel Xeon).", "relaxation of the sheet on the film with PET-MAD and D3, 16 runs (192 atoms): 542 to 952 s each on 4 vCPUs (AMD EPYC).", "r²SCAN+rVV10 relaxation of the stack in our DFT code, 16 runs (192 atoms): 79 to 324 s each on 16 vCPUs (AMD EPYC, Intel Xeon)."]}